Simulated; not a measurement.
{"formula": "C22H16Cd3N30S6", "space_group": "P-1", "property": "Bader charges", "method": {"name": "r²SCAN+rVV10, with Bader's analysis of the density", "program": "our DFT code", "known_error": "In our tests on over 100 crystals, our DFT code's and VASP's mean charges of an element differed by 0.01 e in the median, and by about 0.3 e at most, in perchlorates, where our DFT code's match a calculation with all the electrons."}, "notes": ["Sites are numbered by element in the order of the structure's list, and are given only where an element's atoms differ by 0.05 e or more.", "A Bader charge is not an oxidation state: in a salt it's usually smaller, and in an alloy it also counts how the atoms share the space.", "Our own script averages the atoms' charges, and gives any maximum of the density on a bond between two like atoms of a non-metal or metalloid to those atoms.", "The remaining notes are on the crystal's structure and ground state.", "The gap in r²SCAN+rVV10 is typically 20 to 30% too narrow, by our tests."], "structure": {"cell": {"a": 6.84, "b": 10.444, "c": 13.927, "alpha": 88.06, "beta": 80.42, "gamma": 80.54}, "sites": [["Cd", "1a", 0, 0, 0], ["Cd", "2i", 0.2602, 0.6293, 0.5857], ["C", "2i", 0.031, 0.0856, 0.361], ["C", "2i", 0.0904, 0.5543, 0.3867], ["C", "2i", 0.1642, 0.3863, 0.0629], ["C", "2i", 0.1916, 0.1358, 0.7932], ["C", "2i", 0.2565, 0.181, 0.0966], ["C", "2i", 0.2443, 0.1716, 0.5419], ["C", "2i", 0.3432, 0.7946, 0.0952], ["C", "2i", 0.3723, 0.9703, 0.7105], ["C", "2i", 0.3804, 0.6407, 0.8765], ["C", "2i", 0.4166, 0.3375, 0.26], ["C", "2i", 0.473, 0.2548, 0.6011], ["N", "2i", 0.0565, 0.3197, 0.0216], ["N", "2i", 0.0753, 0.8233, 0.6012], ["N", "2i", 0.114, 0.1905, 0.044], ["N", "2i", 0.1961, 0.5704, 0.4416], ["N", "2i", 0.1968, 0.0329, 0.8488], ["N", "2i", 0.2756, 0.8832, 0.0498], ["N", "2i", 0.2921, 0.3028, 0.1109], ["N", "2i", 0.2877, 0.6192, 0.8059], ["N", "2i", 0.3022, 0.1003, 0.7046], ["N", "2i", 0.31, 0.9281, 0.797], ["N", "2i", 0.3334, 0.1749, 0.6227], ["N", "2i", 0.3249, 0.245, 0.4743], ["N", "2i", 0.4328, 0.3335, 0.1616], ["N", "2i", 0.416, 0.6332, 0.7201], ["N", "2i", 0.4678, 0.2978, 0.5123], ["H", "2i", 0.114, 0.2327, 0.811], ["H", "2i", 0.156, 0.4905, 0.0625], ["H", "2i", 0.1235, 0.118, 0.5387], ["H", "2i", 0.2889, 0.317, 0.3113], ["H", "2i", 0.3357, 0.0934, 0.1245], ["H", "2i", 0.323, 0.6413, 0.9533], ["H", "2i", 0.4335, 0.7221, 0.3487], ["H", "2i", 0.4648, 0.9153, 0.6506], ["S", "2i", 0.0465, 0.4735, 0.694], ["S", "2i", 0.1735, 0.9579, 0.312], ["S", "2i", 0.4418, 0.6704, 0.154]], "relaxed_in": "r²SCAN+rVV10", "starting_structure": "a measured one from the Crystallography Open Database"}, "values": {"mean_charges_e": {"Cd": 1.32, "C": 0.93, "N": -0.95, "H": 0.19, "S": 0.17}, "charges_of_unlike_sites_e": {"Cd1": 1.37, "Cd2": 1.29, "C1": 0.5, "C2": 0.58, "C3": 1.07, "C4": 1.09, "C5": 1.09, "C6": 1.06, "C7": 0.51, "C8": 1.08, "C9": 1.1, "C10": 1.08, "C11": 1.08, "N1": -0.75, "N2": -1.45, "N3": -0.81, "N4": -1.41, "N5": -0.8, "N6": -1.43, "N7": -0.93, "N8": -0.74, "N9": -0.92, "N10": -0.75, "N11": -0.93, "N12": -0.76, "N13": -0.93, "N14": -0.83, "N15": -0.83, "S1": 0.18, "S2": 0.2, "S3": 0.14}, "mean_basin_volumes_Å3": {"Cd": 16.2, "C": 9.3, "N": 14.4, "H": 5.5, "S": 31.2}}, "ground_state": {"method": "r²SCAN+rVV10", "program": "our DFT code", "energy_above_hull_meV_per_atom": 351, "magnetic_order": "none"}, "run_times": {"this_property": ["Our DFT code, r²SCAN+rVV10 single point with Bader charges (77 atoms, 48 k-points): 88 s on 16 vCPUs (AMD EPYC)."]}}